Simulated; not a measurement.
{"formula": "Pb5Ga3F19", "space_group": "I4cm", "property": "band gap", "method": {"name": "HSE06, without phonons or spin–orbit coupling, but for the values that name the coupling", "program": "dft", "known_error": "In our tests on ten halides of Tl or Pb, HSE06 without spin–orbit coupling missed the measured gap by 0.3 eV on average, either way."}, "notes": ["HSE06's band edges were sought on its k-mesh, at points where the ground state's bands lie at or near their edges, and where its own levels pointed to a narrower gap. So a place that symmetry doesn't fix is usually taken from those bands, and is only rough.", "The change that spin–orbit coupling makes to the gap is from HSE06 made self-consistent with it.", "HSE06's band edges weren't searched for again with the coupling, so its gap with that may really be narrower.", "In our tests on five halides of Tl or Pb, HSE06's gap with the coupling was 0.4 to 1.0 eV narrower than the measured one.", "Coordinates of k are in the reciprocal axes of the conventional cell."], "caution": "The crystal's structure or ground state is in some doubt; see the notes after the results.", "structure": {"cell": {"a": 14.256, "c": 7.688}, "sites": [["Pb", "4b", 0.5, 0, 0], ["Pb", "16d", 0.0742, 0.2237, 0.1002], ["Ga", "4a", 0, 0, 0.4361], ["Ga", "8c", 0.1601, 0.6601, 0.1503], ["F", "4a", 0, 0, 0.1902], ["F", "8c", 0.0748, 0.5748, 0.2502], ["F", "8c", 0.1185, 0.6185, 0.6112], ["F", "8c", 0.2459, 0.7459, 0.0623], ["F", "16d", 0.054, 0.1195, 0.4466], ["F", "16d", 0.0612, 0.3101, 0.4907], ["F", "16d", 0.1099, 0.2453, 0.7996]], "relaxed_in": "r²SCAN", "starting_structure": "a calculated one from the Materials Project"}, "values": {"band_gap_eV": 6.23, "gap_type": "indirect", "valence_top_at": "zone-boundary point k = (0.5, 0.5, 0)", "conduction_bottom_at": "near k = (0, 0, 0.42)", "least_direct_gap_eV": 6.36, "least_direct_gap_at": "Γ", "band_gap_with_spin_orbit_eV": 5.8, "least_direct_gap_with_spin_orbit_eV": 5.89}, "ground_state": {"method": "r²SCAN", "program": "dft", "energy_above_hull_meV_per_atom": 0, "band_gap_eV": 5.35, "band_gap_with_spin_orbit_eV": 4.92, "magnetic_order": "none"}, "notes_on_the_results": {"notes": ["The remaining notes are on the crystal's structure and ground state.", "The ground state's band edges weren't searched for again with spin–orbit coupling, so its gap with that may be too wide."]}, "run_times": {"this_property": ["HSE06 single point with band energies, 2 runs (54 atoms, 3×3×3 k-mesh): 1.9 min (bands at 2 k-points) and 2.0 min (bands at 3 k-points) on 32 vCPUs (Intel Xeon).", "HSE06+SOC single point with band energies (54 atoms, 3×3×3 k-mesh, bands at 2 k-points): 35 min on 32 vCPUs (Intel Xeon).", "Together these used 21 vCPU-hours."]}}